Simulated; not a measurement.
{"formula": "Eu3Si2As4", "space_group": "P2_1/c", "property": "Bader charges", "method": {"name": "r²SCAN+rVV10, with Bader's analysis of the density", "program": "our DFT code", "known_error": "In our tests on over 100 crystals, our DFT code's and VASP's mean charges of an element differed by 0.01 e in the median, and by about 0.3 e at most, in perchlorates, where our DFT code's match a calculation with all the electrons."}, "notes": ["Sites are numbered by element in the order of the structure's list, and are given only where an element's atoms differ by 0.05 e or more.", "A Bader charge is not an oxidation state: in a salt it's usually smaller, and in an alloy it also counts how the atoms share the space.", "Our own script averages the atoms' charges, and gives any maximum of the density on a bond between two like atoms of a non-metal or metalloid to those atoms.", "Electrons between the atoms, as in an electride, count as an atom's unless the density has a maximum there.", "The remaining notes are on the crystal's structure and ground state.", "r²SCAN can make the volume of a compound of divalent Eu 5% too small."], "caution": "The crystal's structure or ground state is in some doubt; see the notes after the results.", "values": {"mean_charges_e": {"Eu": 1.38, "Si": 0.79, "As": -1.43}, "charges_of_unlike_sites_e": {"Si1": 0.84, "Si2": 0.74, "As1": -1.56, "As2": -1.34, "As3": -1.54, "As4": -1.29}, "mean_basin_volumes_Å3": {"Eu": 20.7, "Si": 15.1, "As": 32.2}}, "structure": {"cell": {"a": 7.388, "b": 17.722, "c": 7.249, "beta": 111.31}, "sites": [["Eu", "4e", 0.2267, 0.185, 0.0116], ["Eu", "4e", 0.2514, 0.064, 0.509], ["Eu", "4e", 0.2582, 0.5584, 0.4999], ["Si", "4e", 0.2098, 0.6291, 0.0325], ["Si", "4e", 0.3127, 0.7401, 0.9218], ["As", "4e", 0.01, 0.5619, 0.7544], ["As", "4e", 0.0371, 0.6878, 0.2268], ["As", "4e", 0.4943, 0.567, 0.2381], ["As", "4e", 0.4967, 0.6962, 0.7281]], "relaxed_in": "r²SCAN+rVV10", "starting_structure": "a calculated one from the Materials Project"}, "ground_state": {"method": "r²SCAN+rVV10", "program": "our DFT code", "energy_above_hull_meV_per_atom": 0, "magnetic_order": "ferromagnetic"}, "notes_on_the_results": {"notes": ["The remaining notes are on the crystal's structure and ground state.", "Learned potentials relaxed some other structures of this formula and put them higher, and DFT didn't calculate them, so one may still be lower.", "r²SCAN puts europium's filled 4f states too high, which often closes a gap, and then makes its magnetic order unreliable. In that functional the crystal's electrons nearly fill whole bands, so the real one may well be a semiconductor.", "r²SCAN+rVV10 can choose the wrong magnetic order in a metal."]}, "run_times": {"this_property": ["Our DFT code, r²SCAN+rVV10 single point with Bader charges (36 atoms, 96 k-points, spin-polarised): 15 min on 16 vCPUs (Intel Xeon)."]}}